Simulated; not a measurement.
{"formula": "Ag2PdSnF8", "space_group": "P-1", "property": "relaxed structure and formation energy", "method": {"name": "r²SCAN", "program": "dft", "known_error": "On oxides and halides in our tests, it missed measured formation enthalpies by 0.07 eV per atom and volumes by 1% on average. Its competing phases and elements may have used one too. Put on one zero, their energies agreed within 0.13 meV per atom in nine of ten, but about one magnetic run in fifty ended in another state."}, "notes": ["The values with spin–orbit coupling rest on a further run, with no atom moved. All the others leave it out.", "The hull is built from a list of measured and predicted phases of these elements, in the same method. Most of those were relaxed by a learned potential and then loosely by DFT, which in a few left the potential's cell as it was.", "In our tests the cohesive energies of 22 transition metals missed by 0.4 eV per atom on average, and a compound carries its elements' errors in proportion.", "A label such as F1 counts that element's sites, in the structure's order.", "Our list of phases has no other structure of this formula, so none was compared.", "r²SCAN puts Cu's and Ag's filled d levels too high, so such a compound's gap is typically 1 to 2 eV too narrow, and can close."], "values": {"formation_energy_eV_per_atom": -1.855, "energy_above_hull_meV_per_atom": 48, "cohesive_energy_eV_per_atom": 3.53, "band_gap_eV": 1.33, "gap_is_direct": true, "least_direct_gap_eV": 1.33, "density_g_per_cm3": 5.4, "volume_Å3_per_atom": 15.18, "magnetic_order": "none", "formation_energy_with_spin_orbit_eV_per_atom": -1.852, "band_gap_with_spin_orbit_eV": 1.31, "least_direct_gap_with_spin_orbit_eV": 1.31, "dimensions_of_bonding": 3, "is_polar": false, "nearest_neighbours_Å": {"Pd–F": 1.95, "Sn–F": 1.95, "Ag–F": 2.34}, "neighbours": {"Ag": "7 F at 2.34 to 2.88 Å [1 more F at 3.42 Å]", "Pd": "4 F (2 at 1.95 and 2 at 2.05 Å) [PdF₄ square]", "Sn": "6 F (2 at 1.95, 2 at 1.96 and 2 at 2.04 Å) [SnF₆ octahedron]", "F1": "1 Sn at 2.04 Å, 1 Pd at 2.05 Å (Sn–F–Pd 124°) and 1 Ag at 2.60 Å", "F2": "1 Sn at 1.95 Å and 2 Ag at 2.51 and 2.88 Å", "F3": "1 Pd at 1.95 Å and 2 Ag at 2.34 and 2.37 Å", "F4": "1 Sn at 1.96 Å and 2 Ag at 2.47 and 2.49 Å"}, "shortest_distances_of_other_pairs_Å": {"Ag–Sn": 3.59, "Pd–Sn": 3.6, "Ag–Ag": 3.65, "Ag–Pd": 3.73}, "lowest_mixture_of_other_formulas": [{"formula": "Ag2SnF6", "space_group": "C2/m", "share_of_atoms": 0.75, "formation_energy_eV_per_atom": -2.068, "structure_is_from": "our own calculations"}, {"formula": "PdF2", "space_group": "Pa-3", "share_of_atoms": 0.25, "formation_energy_eV_per_atom": -1.412, "structure_is_from": "the Materials Project"}], "energy_above_that_mixture_meV_per_atom": 48}, "structure": {"cell": {"a": 4.857, "b": 5.251, "c": 7.202, "alpha": 84.71, "beta": 87.82, "gamma": 85.19}, "sites": [["Ag", "2i", 0.4342, 0.5109, 0.7518], ["Pd", "1a", 0, 0, 0], ["Sn", "1b", 0, 0, 0.5], ["F", "2i", 0.1357, 0.1256, 0.7376], ["F", "2i", 0.1197, 0.2972, 0.3445], ["F", "2i", 0.3076, 0.7352, 1.0121], ["F", "2i", 0.3519, 0.7965, 0.461]], "relaxed_in": "r²SCAN", "before_relaxation": {"source": "a calculated one from the Alexandria database", "space_group": "P-1", "cell": {"a": 5.162, "b": 5.327, "c": 7.284, "alpha": 85.91, "beta": 87.92, "gamma": 84.98}, "sites": [["Ag", "2i", 0.4665, 0.4941, 0.7556], ["Pd", "1a", 0, 0, 0], ["Sn", "1b", 0, 0, 0.5], ["F", "2i", 0.1232, 0.1383, 0.7394], ["F", "2i", 0.1417, 0.2779, 0.3453], ["F", "2i", 0.2933, 0.732, 0.9993], ["F", "2i", 0.3345, 0.7817, 0.4789]]}}, "notes_on_the_results": {"notes": ["DFT reaches this structure both by itself and after a learned potential has taken the relaxation's first steps. No distortion of lower symmetry was looked for, except any that an order of spins or orbitals brings, so the crystal may be unstable against one.", "Through its 7 F, Ag shares edges with 2 Ag and 1 Sn, and corners with 2 Ag, 3 Pd and 3 Sn. Through its 4 F, Pd shares corners with 6 Ag and 2 Sn. Through its 6 F, Sn shares edges with 2 Ag, and corners with 6 Ag and 2 Pd.", "The formation energy is relative to fcc Ag, fcc Pd (ferromagnetic in r²SCAN, unlike the real metal; the moments lower that metal by about 10 meV per Pd atom), grey Sn and F₂ molecules.", "The PdF₂ in the mixture lies 2 meV per atom below its usual form, which is in space group P4_2/mnm (COD 2310524).", "No moments survive from a start with parallel spins.", "The band gap is direct, at the zone-boundary point k = (0.5, 0.5, 0). The valence bands are as high at Γ, to within 0.01 eV. The conduction bands are as low at the zone-boundary point k = (0.5, 0.5, 0.5), to within 0.01 eV. Here k is in the reciprocal axes of the conventional cell."]}, "run_times": {"relaxation_and_ground_state": ["The learned potential PET-MAD, first guess at the structure, which DFT may not use (12 atoms): 18 s on 4 vCPUs (AMD EPYC).", "r²SCAN single point, 3 runs (12 atoms): from 8 s (36 k-points) to 21 s (60 k-points, spin-polarised) on 4 vCPUs (AMD EPYC), summing to 47 s.", "r²SCAN relaxation, 4 runs (12 atoms): from 7 s (36 k-points, 4 steps) to 18 s (60 k-points, 13 steps) on 16 vCPUs (AMD EPYC), summing to 49 s.", "r²SCAN single point with band energies (12 atoms, 60 k-points, bands at 179 k-points): 10 s on 16 vCPUs (AMD EPYC).", "r²SCAN single point with band energies (12 atoms, 60 k-points, bands at 54 k-points): 13 s on 4 vCPUs (AMD EPYC).", "r²SCAN+SOC single point with band energies (12 atoms, 36 k-points, bands at 12 k-points): 12 s on 16 vCPUs (AMD EPYC).", "Together these used 24 vCPU-minutes."]}}